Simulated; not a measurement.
{"formula": "W2(HPO4)3(PO4)", "space_group": "P1", "property": "magnetic ordering temperature, exchange couplings and magnons", "method": {"name": "r²SCAN+U (U = 3 eV on W) fit to collinear orders' energies, with a classical Monte Carlo", "program": "The DFT code and UppASD 6.0.2", "known_error": "On oxides and fluorides with a U it was mostly too low, and came within a quarter of the measured ordering temperature for 7 of 9 in our first test but only 1 of 11 in a second, where it gave 0.1 to 2 times the measured one, and it was far too high for a ferromagnetic iodide."}, "notes": ["The couplings are from the energies of collinear orders, with the relaxed crystal held. 27 runs were made, in cells of up to 50 atoms. The k-meshes have 18 to 36 points.", "The Curie–Weiss temperature is much rougher than an ordering temperature, and can have the wrong sign where couplings compete.", "A coupling's neighbours are the number of such pairs that an atom of its first site has, on average.", "With a U the couplings and magnons may still be too strong. Classical spins order too low, which can hide that in the temperature.", "An element's sites are numbered as they come in the structure.", "The values leave out spin–orbit coupling.", "The remaining notes are on the crystal's structure and ground state.", "The gap in r²SCAN+U may be too narrow, but a U on Mo or W can also open a gap in a crystal that is really a metal.", "The magnetic orders were compared without spin–orbit coupling, which is strong on W, and can change which is lowest.", "r²SCAN+U can choose the wrong magnetic order, or give one to a crystal that really has none."], "values": {"curie_temperature_K": 9.8, "mean_field_temperature_K": 15, "curie_weiss_temperature_K": 15, "model_keeps_the_order": true, "magnon_bandwidth_meV": 11, "spin_wave_stiffness_meV_Å2": 20, "exchange_stiffness_pJ_per_m": 0.08, "mean_spins_with_what_they_induce_μB": {"W1": 2.0, "W2": 1.0}, "chief_couplings": [{"pair": "W1–W1", "distance_Å": 4.98, "neighbours": 2, "J_meV": 1.2}, {"pair": "W1–W1", "distance_Å": 7.28, "neighbours": 2, "J_meV": -0.02}, {"pair": "W1–W1", "distance_Å": 7.71, "neighbours": 2, "J_meV": -0.07}, {"pair": "W2–W2", "distance_Å": 4.98, "neighbours": 2, "J_meV": 0.25}, {"pair": "W1–W2", "distance_Å": 5.6, "neighbours": 1, "J_meV": 0.82}, {"pair": "W1–W2", "distance_Å": 5.6, "neighbours": 2, "J_meV": 0.56}, {"pair": "W1–W2", "distance_Å": 5.69, "neighbours": 1, "J_meV": 0.59}, {"pair": "W1–W2", "distance_Å": 6.34, "neighbours": 1, "J_meV": 0.03}, {"pair": "W1–W2", "distance_Å": 6.38, "neighbours": 1, "J_meV": -0.14}, {"pair": "W1–W2", "distance_Å": 6.38, "neighbours": 1, "J_meV": -0.1}, {"pair": "W1–W2", "distance_Å": 6.42, "neighbours": 1, "J_meV": 0.03}]}, "structure": {"cell": {"a": 4.977, "b": 7.279, "c": 8.178, "alpha": 90.31, "beta": 90.47, "gamma": 104.61}, "sites": [["W", "1a", 0, 0, 0], ["W", "1a", 0.4989, 0.4958, 0.5037], ["H", "1a", 0.1426, 0.4309, 0.8944], ["H", "1a", 0.4541, 0.9839, 0.4886], ["H", "1a", 0.855, 0.5678, 0.1059], ["P", "1a", 0.1122, 0.7663, 0.3516], ["P", "1a", 0.3759, 0.7292, 0.8466], ["P", "1a", 0.6242, 0.2698, 0.1555], ["P", "1a", 0.8811, 0.2244, 0.6497], ["O", "1a", 0.0203, 0.7944, 0.1774], ["O", "1a", 0.1602, 0.3238, 0.5555], ["O", "1a", 0.1785, 0.8598, 0.8386], ["O", "1a", 0.2539, 0.5485, 0.9465], ["O", "1a", 0.2607, 0.9541, 0.4316], ["O", "1a", 0.2914, 0.6225, 0.3462], ["O", "1a", 0.3624, 0.1674, 0.0653], ["O", "1a", 0.4303, 0.6748, 0.6715], ["O", "1a", 0.5714, 0.3234, 0.3309], ["O", "1a", 0.6376, 0.8304, 0.9378], ["O", "1a", 0.7281, 0.0461, 0.5688], ["O", "1a", 0.7177, 0.381, 0.6576], ["O", "1a", 0.7417, 0.4508, 0.0549], ["O", "1a", 0.8234, 0.1405, 0.1622], ["O", "1a", 0.8423, 0.6745, 0.4478], ["O", "1a", 0.9816, 0.2063, 0.8256]], "relaxed_in": "r²SCAN+U (U = 3 eV on W)", "starting_structure": "a calculated one from the Alexandria database"}, "ground_state": {"method": "r²SCAN+U", "program": "dft", "energy_above_hull_meV_per_atom": 23, "magnetic_order": "ferromagnetic"}, "notes_on_the_results": {"notes": ["They are fitted to E = −Σ J e·e over pairs of unit vectors, so a positive J favours parallel spins. There are 16 couplings, out to 8.2 Å, which take in those of longer bonds. Of the couplings, 4 are too small to tell from none, and taken as none. The fit misses the energies by 0.01 meV per spin, where those energies span 4.0 meV per spin.", "All of one atom's couplings add up to: W1 +4.57, W2 +2.84 meV.", "In the model this order is stable against every small turn, so no spiral, canting or other order lies lower.", "The magnons are from linear spin-wave theory without anisotropy. Their stiffness is the geometric mean of three principal values that run from 8.5 to 33 meV Å².", "With the same couplings, quantum spins that all had one S would have mean-field and Curie–Weiss temperatures (S + 1)/S times as large as these classical ones. But the model's moments differ in size, and if the real spins do too, no such factor holds."]}, "run_times": {"this_property": ["r²SCAN+U single point, 27 runs (spin-polarised): from 21 s (25 atoms, 36 k-points) to 84 s (50 atoms, 3×3×3 k-mesh) on 16 vCPUs (Intel Xeon), summing to 19 min.", "UppASD, classical Heisenberg Monte Carlo temperature scan with the model's ground state and spin waves (2 spins and 12 couplings per cell, supercells of some thousands of spins): 17 s on 16 vCPUs (Intel Xeon).", "Together these used 5.3 vCPU-hours."]}}